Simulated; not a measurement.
{"material": "P4₁2₁2 SiO₂(001) on Fm-3m HfN(100)", "what": "A dielectric film's permittivity, and the inverse capacitance of its ideal interface, calculated in r²SCAN+rVV10", "check_against_measurements": "The interface capacitance from this method failed its check against measurements, so it is only an ideal, abrupt interface's and shouldn't be taken for a real device's. On six measured capacitors it did worse than guessing, being about 60 m²/F too low for two of amorphous Al₂O₃, for which sapphire stood in, and from 7 too low to 9 too high for the others. The permittivities were far better than guessing, but also missed the bars that were set beforehand: the static one through a few crystals with soft modes, and the electronic one narrowly.", "cell": {"method": "Both lattices are from r²SCAN+rVV10 in VASP, and the electrode is strained to fit the film. This is the pair's smallest fit, whose faces needn't be those that would grow. The learned potential PET-MAD, with D3's dispersion, relaxed 32 placings and chose the endings and how the two lie. r²SCAN+rVV10 in our DFT code then relaxed the stack to 0.01 eV/Å, within any symmetry that it nearly had, and with the electrode's last 3 Å held where that potential left it. The DFT runs have no spin. It wasn't searched for unstable modes, and nothing tests whether the two would react.", "film": {"bulk_lattice_lengths_A": [4.954, 4.954, 6.855], "atoms": 90, "thickness_between_outer_atoms_A": 26.0, "plane_at_the_interface_before_relaxing": "2 Si and 2 O"}, "electrode": {"bulk_lattice_lengths_A": [4.514, 4.514, 4.514], "atoms": 50, "thickness_between_outer_atoms_A": 9.4, "plane_at_the_interface_before_relaxing": "5 Hf and 5 N", "strain_in_the_plane": "−1.8% and −1.8%"}, "shortest_distance_across": "1.99 Å, from the electrode's Hf to the film's O"}, "definitions": "The permittivity is along the film's normal. For a film of thickness t, 1/C per area is t/(ε ε₀) plus this one interface's inverse capacitance, and a capacitor's other interface adds its own. t counts from where the film would begin if all its atoms had the density of its middle, and each Å by which that plane is moved into the film adds 11.29/ε m²/F. A negative value only means that the film acts thinner than t. The added oxide thickness is the same quantity in Å of SiO₂. The electrode's imperfect screening is included. A small part of that, the Fermi level's rise within its bands, was worked out from its levels outside the program. Here t counts from 2.00 Å above the electrode's highest atom. Our DFT code's own output counts t from the input's dielectric_boundary, midway between the two sides, and lacks that small part, so it prints another value.", "with_relaxed_ions": {"method": "r²SCAN+rVV10, on 4×4 k-points with 0.15 eV of Gaussian smearing. A charged sheet over the film draws in 3×10¹² electrons per cm², and the values come from a straight line through the potential's change in the film. The ions relax in its field, at 0 K, with the film free along its normal and in shear but clamped in its plane. Constant forces cancel those that the first relaxation left.", "program": "Our DFT code (PAW, 500 eV)", "known_error": "The permittivity was a median of 4% from measurements at room temperature, on 39 crystals, but four of the five measured above 30 came out 18 to 110% too high. The inverse capacitance failed its check, and in trials on about 40 stacks a thicker film, a tighter relaxation or an electrode's finer k-mesh moved it by up to 0.8 m²/F, but for one that then fell into another structure.", "errors_from_the_lines_bend_and_any_leak_alone": {"permittivity": 0.03, "inverse_capacitance_m2_per_F": 0.3}, "static_permittivity": 3.87, "inverse_interface_capacitance_m2_per_F": -0.2, "added_oxide_thickness_A": -0.1}, "with_frozen_ions": {"method": "r²SCAN+rVV10, on 4×4 k-points with 0.15 eV of Gaussian smearing. A charged sheet over the film draws in 3×10¹² electrons per cm², and the values come from a straight line through the potential's change in the film. The ions are frozen.", "program": "Our DFT code (PAW, 500 eV)", "known_error": "The permittivity was 5% too high on average, against 36 measured crystals. This inverse capacitance wasn't compared with measurements. A k-mesh twice as fine moved it by up to 0.3 m²/F on ten electrodes. VASP repeated it within 0.5 on five of the six stacks that had a value in both codes.", "errors_from_the_lines_bend_and_any_leak_alone": {"permittivity": 0.003, "inverse_capacitance_m2_per_F": 0.1}, "electronic_permittivity": 2.25, "inverse_interface_capacitance_m2_per_F": 3.4, "added_oxide_thickness_A": 1.2}, "bulk_crystal": {"method": "The dielectric response of the film's bulk crystal in r²SCAN+rVV10, along the film's normal, at 0 K and in a fixed cell", "program": "our DFT code", "known_error": "Against measurements, the electronic value was 5% too high on average (41 crystals). The static one was a median of 5% off (43), but up to 60% too high where a mode is soft, and over three times too high in rutile.", "pressure_at_this_lattice_GPa": -0.6, "static_permittivity": 3.85, "electronic_permittivity": 2.24}, "structure": {"about": "As relaxed above. The first 90 atoms are the film's.", "cell_in_the_plane_A": [[4.954, 4.954], [-4.954, 4.954]], "symbols": "O Si O O Si O O Si O O Si O O Si O O Si O O Si O O Si O O Si O O Si O O Si O O Si O O Si O O Si O O Si O O Si O O Si O O Si O O Si O O Si O O Si O O Si O O Si O O Si O O Si O O Si O O Si O O Si O O Si O O Si O Hf N Hf N Hf N Hf N Hf N Hf N Hf N Hf N Hf N Hf N Hf N Hf N Hf N Hf N Hf N Hf N Hf N Hf N Hf N Hf N Hf N Hf N Hf N Hf N Hf N", "positions_A": "1.56 7.04 43.31; 0.17 1.14 41.42; 1.56 4.79 41.68; 1.19 2.28 41.07; 1.56 3.77 40.47; 3.01 3.64 39.77; 0.49 4.06 39.29; -1.06 9.08 38.51; -1.02 5.83 38.08; -1.41 8.26 37.18; -1.51 6.69 36.81; -3.04 6.34 36.47; -0.58 6.37 35.52; 0.89 1.16 35.24; 1.26 4.63 34.84; 1.22 2.14 34.00; 1.52 3.67 33.57; 3.06 3.78 33.10; 0.58 4.08 32.33; 3.95 4.20 31.82; -1.15 5.78 31.33; -1.38 8.26 30.53; -1.54 6.72 30.08; -3.08 6.47 29.66; -0.59 6.41 28.81; 0.90 1.16 28.42; 1.22 4.64 28.11; 1.10 2.17 27.19; 1.49 3.70 26.83; 3.05 3.74 26.43; 0.61 4.21 25.57; 3.88 4.16 25.11; -1.17 5.68 24.36; -1.47 8.21 23.83; -1.53 6.74 23.20; -3.01 6.47 22.65; -0.49 6.62 21.97; -4.14 6.12 21.56; 1.35 4.80 21.35; 0.56 2.40 20.55; 1.29 3.77 20.11; 2.78 3.41 19.63; 0.36 4.44 18.96; -1.39 8.42 18.20; -1.45 6.99 17.43; -1.31 1.42 41.70; 1.94 6.37 42.01; -4.20 4.64 41.35; 1.43 7.10 40.59; -3.54 3.68 40.19; -2.06 4.24 39.89; 0.50 8.88 38.87; -0.98 4.34 38.70; 3.64 5.71 38.24; -1.30 3.28 37.53; -1.57 1.78 37.01; 1.85 6.61 36.49; -0.61 1.42 35.76; 0.99 6.18 35.19; -3.92 4.59 34.72; 1.36 7.08 33.90; -3.47 3.68 33.47; -1.93 3.97 33.07; 0.55 8.94 32.19; -0.94 4.26 31.83; 3.68 5.75 31.47; -1.23 3.27 30.59; -1.55 1.74 30.18; 1.86 6.61 29.72; -0.63 1.27 28.94; 0.96 6.20 28.44; -3.75 4.62 27.91; 1.34 7.08 27.14; -3.44 3.66 26.65; -1.93 3.87 26.12; 0.50 8.94 25.43; -0.87 4.21 24.95; 3.53 5.70 24.77; -0.93 3.13 23.76; -1.49 1.65 23.44; 1.95 6.78 22.91; -0.59 0.91 22.31; 1.07 6.37 21.62; -3.71 4.81 20.74; 1.46 7.21 20.30; 1.39 8.66 19.58; -2.20 3.94 18.74; 0.19 8.75 18.51; -0.82 4.13 17.91; 2.90 4.66 17.36; 2.53 4.80 6.22; 0.55 5.80 6.00; 0.55 5.79 8.39; 2.53 4.80 8.38; 2.53 4.80 10.63; 0.55 5.79 10.67; 0.54 5.78 12.95; 2.53 4.81 12.96; 2.54 4.81 15.41; 0.57 5.81 15.22; 1.54 7.78 6.22; -0.44 8.77 6.00; -0.44 8.77 8.39; 1.54 7.78 8.38; 1.54 7.77 10.68; -0.45 8.77 10.65; -0.46 8.76 12.92; 1.53 7.78 12.95; 1.54 7.78 15.09; -0.44 8.76 15.16; -0.44 3.81 6.22; -2.42 4.81 6.00; -2.42 4.80 8.39; -0.44 3.81 8.38; -0.44 3.82 10.66; -2.42 4.81 10.66; -2.40 4.82 12.94; -0.43 3.80 12.92; -0.46 3.83 15.20; -2.46 4.82 15.23; -1.43 6.79 6.22; 1.54 2.82 6.00; 1.54 2.82 8.39; -1.43 6.79 8.38; -1.43 6.79 10.63; 1.54 2.82 10.66; 1.54 2.84 12.94; -1.43 6.79 12.96; -1.44 6.78 15.42; 1.55 2.83 15.20; 0.55 0.84 6.22; -1.43 1.83 6.00; -1.43 1.83 8.39; 0.55 0.84 8.38; 0.55 0.84 10.68; -1.43 1.83 10.65; -1.44 1.84 12.93; 0.55 0.84 12.95; 0.54 0.85 15.09; -1.44 1.82 15.20"}, "notes_on_the_results": {"warnings": ["At the interface, 1 O of the film's atoms lost at least half of their bonds within it."]}, "run_times": ["structure search with the learned potential PET-MAD and D3 (140 atoms): 448 s on 16 vCPUs (AMD EPYC).", "r²SCAN+rVV10 relaxation of the stack in our DFT code (140 atoms): 2,663 s on 16 vCPUs (AMD EPYC).", "r²SCAN+rVV10 gating of the stack with frozen ions in our DFT code (140 atoms): 899 s on 16 vCPUs (AMD EPYC).", "r²SCAN+rVV10 gating of the stack with relaxed ions in our DFT code (140 atoms): 2,542 s on 32 vCPUs (AMD EPYC).", "r²SCAN+rVV10 dielectric response of the bulk crystal in our DFT code (12 atoms): 39 s on 16 vCPUs (AMD EPYC)."]}